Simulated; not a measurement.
{"formula": "AgGaS2", "space_group": "Pna2_1", "property": "point defect", "of": {"defect": "Ag on Ga's site"}, "method": {"name": "DD-RSH-CAM supercell at one k-point, with the atoms held where r²SCAN left them after a search in PBEsol, and corrected for its size", "program": "VASP 6.6.1, with our DFT code for the band gap and the permittivities, and pydefect 0.10.1 for the correction"}, "notes": ["Charges from +2 to −4 were calculated, in a supercell of 64 atoms whose images lie 12.3 Å apart. There, at one mean-value k-point, away from Γ, VASP relaxed 22 defect structures with PBEsol, and then, with r²SCAN, the best at each charge that the defect held. A relaxation stops, often at its first step in the second functional, once it is predicted to gain under 4 meV more in the first or 8 meV in the second, and that gain is counted. One that runs out of steps may have up to 50 meV left. The size correction (after Kumagai and Oba) uses a static permittivity of 8.7 to 9.1 by axis.", "VASP then ran DD-RSH-CAM on six of the defect's structures and on the perfect cell, with the atoms held. Those are the states that were stable in r²SCAN or might become so, with any other spin that lay lowest in PBEsol but that neither of the two could hold, and the hybrid hasn't tested any other charge. The valence-band top is the perfect cell's highest level, moved by r²SCAN's step from its k-point to the true top, and the gap of 2.9 eV is DD-RSH-CAM's by our DFT code. DD-RSH-CAM's share of exact exchange falls from 100% at short range to 16% at long range, which is the inverse of the crystal's electronic permittivity, and is half way between at 0.4 Å.", "Where Ag has a partly filled d or f shell, its levels are less sure, since its structures and spins come from semilocal functionals, and a hybrid too can misplace such a shell.", "Each charge's spin was chosen at a k-point that splits degenerate levels, and in PBEsol unless another came close there, so a higher one may be the true one. Only the nearest neighbours are listed, so longer bonds may be left out.", "The remaining notes are on the crystal's structure and ground state.", "r²SCAN puts Cu's and Ag's filled d levels too high, so such a compound's gap is typically 0.6 to 1.1 eV too narrow, and can close."], "caution": "Some of these results are doubtful; see the notes after them.", "values": {"host_band_gap_eV": 2.95, "stable_charges": [0, -1, -2], "further_charges_may_be_stable": true, "transition_levels": [{"charges": "0/-1", "above_valence_band_eV": 0.88, "below_conduction_band_eV": 2.07}, {"charges": "-1/-2", "above_valence_band_eV": 1.53, "below_conduction_band_eV": 1.41}]}, "structure": {"cell": {"a": 6.631, "b": 8.043, "c": 6.478}, "sites": [["Ag", "4a", 0.0856, 0.1263, 0], ["Ga", "4a", 0.0689, 0.6261, 0.008], ["S", "4a", 0.0589, 0.6083, 0.6545], ["S", "4a", 0.1001, 0.1404, 0.6097]], "relaxed_in": "r²SCAN", "starting_structure": "a guess, made by putting other elements into another crystal's structure, and relaxing or resizing it with learned potentials"}, "ground_state": {"method": "r²SCAN", "program": "our DFT code", "energy_above_hull_meV_per_atom": 0, "magnetic_order": "none"}, "notes_on_the_results": {"notes": ["A charge of +1 isn't counted, since its last carriers may belong to the host, and stay near the defect only in so small a cell. But it may be a real state of the defect.", "As the Fermi level rises through the gap, the defect's charge seems to go from +1 to 0, then −1, then −2. (+1/0) isn't settled, and came out 0.28 eV above the valence-band top and 2.66 eV below the conduction-band bottom. (0/−1) lies 0.88 eV above the valence-band top and 2.07 eV below the conduction-band bottom. (−1/−2) lies 1.53 eV above the valence-band top and 1.41 eV below the conduction-band bottom.", "Counting from the valence-band top, the study from r²SCAN's energies, in HSE06's gap of 2.4 eV, has (0/−1) at 0.91 eV; (−1/−2) at 1.53 eV. That puts (0/−1) 1.47 eV and (−1/−2) 0.86 eV below HSE06's conduction-band bottom.", "At a charge of −2, it has 4 S at 2.50 Å, where Ga had 4 S at 2.29 Å. At a charge of −1, with one unpaired electron and 67% of the atoms' spin on three S and one Ag, it has 4 S at 2.43 to 2.52 Å, where Ga had 4 S at 2.29 Å. At a charge of 0, with two unpaired electrons and 59% of the atoms' spin on three S and one Ag, it has 4 S at 2.45 to 2.48 Å, where Ga had 4 S at 2.29 Å. At a charge of +1, with three unpaired electrons and 59% of the atoms' spin on four S and one Ag, it has 4 S at 2.44 to 2.48 Å, where Ga had 4 S at 2.29 Å.", "In DD-RSH-CAM some of the charge is in a band at a charge of +2, so that state is left out.", "Another form of this crystal is 3 meV per atom lower, so this one may be unstable to a distortion that this supercell can't hold."], "on_the_method": {"known_error": "This sort of defect wasn't checked systematically, but donors' levels deeper than 0.1 eV were 0.4 eV from measured ones on average, and anion vacancies' 0.2 eV."}}, "run_times": {"this_property": ["Our DFT code, r²SCAN DFPT permittivity and Born charges with their ground state (16 atoms, 48 k-points, further k-points of its own for the field's response): 54 s on 16 vCPUs (AMD EPYC).", "Our DFT code, RPA@r²SCAN dielectric matrix at one q-point with its ground state (16 atoms, 2 k-points, 1,441 empty bands, 150 eV screening cutoff): 43 s on 16 vCPUs (AMD EPYC).", "Our DFT code, DD-RSH-CAM single point (16 atoms, 36 k-points): 1.9 min on 16 vCPUs (AMD EPYC).", "Our DFT code, DD-RSH-CAM's screened stand-in single point with band energies (16 atoms, 36 k-points, bands at 1 k-point): 2.3 min on 16 vCPUs (AMD EPYC).", "Our DFT code, r²SCAN single point (16 atoms, 36 k-points): 17 s on 4 vCPUs (AMD EPYC).", "Our DFT code, HSE06 single point with band energies (16 atoms, 36 k-points, bands at 1 k-point): 1.8 min on 16 vCPUs (AMD EPYC).", "Our DFT code, r²SCAN single point with band energies (16 atoms, 64 k-points, bands at 4 k-points): 21 s on 4 vCPUs (AMD EPYC).", "Our DFT code, r²SCAN DFPT Γ-point phonons, permittivity and Born charges with their ground state (16 atoms, 48 k-points, further k-points of its own for the field's response): 1.9 min on 16 vCPUs (AMD EPYC).", "pydefect, finite-size charge corrections, 38 runs: 2 to 3 s each on 4 vCPUs, summing to 78 s.", "Its runs, timed or not, include those on the perfect crystal, and the semilocal search for the defect's structures."]}}